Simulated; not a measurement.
{"material": "amorphous Si₀.₉Zr₀.₁O₂ on 4H-SiC", "family": "amorphous insulators on GaN and silicon carbide", "design": {"channel": "4H-SiC", "host": "Si", "guest": "Zr", "share": 0.1, "nitrogen": 0}, "what": "one periodic stack of amorphous Si₀.₉Zr₀.₁O₂ and 4H-SiC(0001), with two interfaces", "formula": "Zr4C120H24O84Si152", "method": "Quenched from the melt with the learned potential PET-MAD, and partly relaxed in r²SCAN with the channel's inner planes held. The barriers use this stack's line-up, HSE06 edges for the channel, and dielectric-dependent PBE0 edges for the vibrating glass. The channel is two mirrored halves, whose backs are capped with hydrogen and face each other across a gap.", "check_against_measurements": {"summary": "Barriers for holes were compared with 18 photoemission values from three groups, mostly of simple oxides on GaN. A change of insulator within one group's values was 0.63 eV off, against 1.03 eV for predicting no change, but among the metal oxides alone it was hardly better than predicting no change. Barriers for electrons failed the same check (1.6 eV off, no better than no change), and oxynitrides, the interface's own dipole and the other properties are unchecked.", "properties": {"barrier for holes": {"bar": "missed, with an error in a change of 0.63 eV, where 0.5 was allowed and predicting no change gives 1.03", "least_change_taken_as_resolved": "0.65 eV"}}, "failed": {"barrier for electrons": "an error in a change of 1.63 eV, against a bar of 0.50 and 1.60 for predicting no change"}}, "known_limit": "Against 12 measured cases on GaN and SiC, ten of this method's conduction edges were within about 0.8 eV, as often high as low. MgO's was about 3 eV too low, and that of an oxide of Al and Ti 1.5 eV too high. So a change in the barrier for electrons between insulators was no better than predicting none.", "caveats": ["By our own rule, a cell is partly crystallised if its cations' strongest Bragg peak is over half a perfect crystal's. Glassy ones have 0.15 to 0.4 of it, and some lie between.", "The hybrid's gaps of these glasses can miss those of real films by about 2 eV either way. Silica's is 9.9 eV against a measured 8.9 (Afanas'ev and Stesmans, 2000), and MgO's barriers on GaN are 2.3 eV for holes and 0.1 for electrons, against a measured 1.2 and 2.8 (Supardan and colleagues, 2019)."], "against_photoemission": "This very pair wasn't compared. In the check's SiO₂ on 4H-SiC, the insulator's conduction edge over the channel's valence edge is 0.13 eV above one group's measured value, and the barrier for holes is 0.88 eV above one group's measured value. This design may miss by another amount.", "quench_ps": 13.8, "partly_crystallised": false, "strongest_bragg_peak_of_the_cations": 0.249, "barriers_ev": {"electrons": 3.091, "holes": 3.16}, "r2scan_gap_at_one_k_point_ev": 2.769, "largest_force_left_ev_angstrom": 0.071, "structure_from_learned_potential": {"lattice_angstrom": [[9.228, 5.328, 0.0], [-9.228, 5.328, 0.0], [0.0, 0.0, 45.784]], "sites_fractional": [["Si", 0.9986, 0.5014, 0.5969], ["Si", 0.1642, 0.832, 0.599], ["Si", 0.9992, 0.0089, 0.5993], ["Si", 0.1707, 0.3377, 0.5976], ["Si", 0.328, 0.6656, 0.5969], ["Si", 0.3365, 0.1651, 0.5988], ["Si", 0.5096, 0.4989, 0.5975], ["Si", 0.6618, 0.8257, 0.5989], ["Si", 0.5049, 0.0012, 0.6009], ["Si", 0.6689, 0.3317, 0.598], ["Si", 0.8338, 0.6672, 0.5954], ["Si", 0.8281, 0.164, 0.6003], ["C", 0.1641, 0.6678, 0.5834], ["C", 0.3333, 0.9968, 0.5863], ["C", 0.1692, 0.1698, 0.5855], ["C", 0.3381, 0.5012, 0.5854], ["C", 0.4981, 0.8312, 0.5855], ["C", 0.5007, 0.3296, 0.5843], ["C", 0.6685, 0.6669, 0.5832], ["C", 0.829, 0.9975, 0.5858], ["C", 0.6672, 0.1663, 0.5845], ["C", 0.8327, 0.4995, 0.5832], ["C", 0.0013, 0.8399, 0.5855], ["C", 0.0003, 0.3328, 0.586], ["Si", 0.1663, 0.6675, 0.5429], ["Si", 0.3336, 0.9992, 0.5443], ["Si", 0.1672, 0.1673, 0.5436], ["Si", 0.3342, 0.4999, 0.5435], ["Si", 0.4999, 0.8335, 0.5439], ["Si", 0.5001, 0.3322, 0.5434], ["Si", 0.667, 0.6669, 0.5427], ["Si", 0.8321, 0.9992, 0.5441], ["Si", 0.6666, 0.1663, 0.5438], ["Si", 0.8329, 0.4994, 0.5427], ["Si", 0.0005, 0.8352, 0.5436], ["Si", 0.9996, 0.3328, 0.5438], ["C", 0.1667, 0.5, 0.5299], ["C", 0.3333, 0.8333, 0.5299], ["C", 0.1667, 1.0, 0.5299], ["C", 0.3333, 0.3333, 0.5299], ["C", 0.5, 0.6667, 0.5299], ["C", 0.5, 0.1667, 0.5299], ["C", 0.6667, 0.5, 0.5299], ["C", 0.8333, 0.8333, 0.5299], ["C", 0.6667, 1.0, 0.5299], ["C", 0.8333, 0.3333, 0.5299], ["C", 0.0, 0.6667, 0.5299], ["C", 0.0, 0.1667, 0.5299], ["Si", 0.1667, 0.5, 0.4886], ["Si", 0.3333, 0.8333, 0.4886], ["Si", 0.1667, 1.0, 0.4886], ["Si", 0.3333, 0.3333, 0.4886], ["Si", 0.5, 0.6667, 0.4886], ["Si", 0.5, 0.1667, 0.4886], ["Si", 0.6667, 0.5, 0.4886], ["Si", 0.8333, 0.8333, 0.4886], ["Si", 0.6667, 1.0, 0.4886], ["Si", 0.8333, 0.3333, 0.4886], ["Si", 0.0, 0.6667, 0.4886], ["Si", 0.0, 0.1667, 0.4886], ["C", 0.1667, 0.6667, 0.4748], ["C", 0.3333, 0.0, 0.4748], ["C", 0.1667, 0.1667, 0.4748], ["C", 0.3333, 0.5, 0.4748], ["C", 0.5, 0.8333, 0.4748], ["C", 0.5, 0.3333, 0.4748], ["C", 0.6667, 0.6667, 0.4748], ["C", 0.8333, 0.0, 0.4748], ["C", 0.6667, 0.1667, 0.4748], ["C", 0.8333, 0.5, 0.4748], ["C", 0.0, 0.8333, 0.4748], ["C", 0.0, 0.3333, 0.4748], ["Si", 0.1667, 0.6667, 0.4336], ["Si", 0.3333, 0.0, 0.4336], ["Si", 0.1667, 0.1667, 0.4336], ["Si", 0.3333, 0.5, 0.4336], ["Si", 0.5, 0.8333, 0.4336], ["Si", 0.5, 0.3333, 0.4336], ["Si", 0.6667, 0.6667, 0.4336], ["Si", 0.8333, 0.0, 0.4336], ["Si", 0.6667, 0.1667, 0.4336], ["Si", 0.8333, 0.5, 0.4336], ["Si", 0.0, 0.8333, 0.4336], ["Si", 0.0, 0.3333, 0.4336], ["C", 1.0, 0.5, 0.4199], ["C", 0.1667, 0.8333, 0.4199], ["C", 0.0, 0.0, 0.4199], ["C", 0.1667, 0.3333, 0.4199], ["C", 0.3333, 0.6667, 0.4199], ["C", 0.3333, 0.1667, 0.4199], ["C", 0.5, 0.5, 0.4199], ["C", 0.6667, 0.8333, 0.4199], ["C", 0.5, 1.0, 0.4199], ["C", 0.6667, 0.3333, 0.4199], ["C", 0.8333, 0.6667, 0.4199], ["C", 0.8333, 0.1667, 0.4199], ["Si", 1.0, 0.5, 0.3786], ["Si", 0.1667, 0.8333, 0.3786], ["Si", 0.0, 0.0, 0.3786], ["Si", 0.1667, 0.3333, 0.3786], ["Si", 0.3333, 0.6667, 0.3786], ["Si", 0.3333, 0.1667, 0.3786], ["Si", 0.5, 0.5, 0.3786], ["Si", 0.6667, 0.8333, 0.3786], ["Si", 0.5, 1.0, 0.3786], ["Si", 0.6667, 0.3333, 0.3786], ["Si", 0.8333, 0.6667, 0.3786], ["Si", 0.8333, 0.1667, 0.3786], ["C", 0.1667, 0.6667, 0.3648], ["C", 0.3333, 0.0, 0.3648], ["C", 0.1667, 0.1667, 0.3648], ["C", 0.3333, 0.5, 0.3648], ["C", 0.5, 0.8333, 0.3648], ["C", 0.5, 0.3333, 0.3648], ["C", 0.6667, 0.6667, 0.3648], ["C", 0.8333, 0.0, 0.3648], ["C", 0.6667, 0.1667, 0.3648], ["C", 0.8333, 0.5, 0.3648], ["C", 0.0, 0.8333, 0.3648], ["C", 0.0, 0.3333, 0.3648], ["H", 0.1667, 0.6667, 0.3414], ["H", 0.3333, 0.0, 0.3414], ["H", 0.1667, 0.1667, 0.3414], ["H", 0.3333, 0.5, 0.3414], ["H", 0.5, 0.8333, 0.3414], ["H", 0.5, 0.3333, 0.3414], ["H", 0.6667, 0.6667, 0.3414], ["H", 0.8333, 0.0, 0.3414], ["H", 0.6667, 0.1667, 0.3414], ["H", 0.8333, 0.5, 0.3414], ["H", 0.0, 0.8333, 0.3414], ["H", 0.0, 0.3333, 0.3414], ["Si", 0.0013, 0.5032, 0.9985], ["Si", 0.1582, 0.84, 0.9967], ["Si", 0.9986, 0.0044, 0.0009], ["Si", 0.169, 0.336, 0.0005], ["Si", 0.3337, 0.671, 0.999], ["Si", 0.3418, 0.1719, 0.9993], ["Si", 0.5002, 0.5038, 0.0015], ["Si", 0.6662, 0.8355, 0.0016], ["Si", 0.5074, 0.006, 0.0001], ["Si", 0.6694, 0.3354, 0.0008], ["Si", 0.8267, 0.6692, 0.9993], ["Si", 0.8358, 0.1722, 0.0011], ["C", 0.1657, 0.6738, 0.0115], ["C", 0.3331, 0.0002, 0.0116], ["C", 0.171, 0.1692, 0.013], ["C", 0.3333, 0.5039, 0.014], ["C", 0.4994, 0.8361, 0.0134], ["C", 0.503, 0.3375, 0.0139], ["C", 0.6657, 0.6691, 0.0155], ["C", 0.8331, 0.0042, 0.014], ["C", 0.6692, 0.1707, 0.0155], ["C", 0.8352, 0.5052, 0.0123], ["C", 0.9952, 0.8349, 0.0133], ["C", 0.0025, 0.3377, 0.0138], ["Si", 0.1664, 0.6685, 0.0539], ["Si", 0.3328, 0.9993, 0.0541], ["Si", 0.1678, 0.1672, 0.0548], ["Si", 0.3332, 0.5009, 0.0551], ["Si", 0.4994, 0.8335, 0.0549], ["Si", 0.5004, 0.3338, 0.0551], ["Si", 0.6667, 0.667, 0.0557], ["Si", 0.8332, 0.0007, 0.0553], ["Si", 0.6671, 0.1673, 0.0557], ["Si", 0.834, 0.5011, 0.0545], ["Si", 0.9991, 0.833, 0.0547], ["Si", 0.0004, 0.3345, 0.055], ["C", 0.1667, 0.5, 0.0686], ["C", 0.3333, 0.8333, 0.0686], ["C", 0.1667, 1.0, 0.0686], ["C", 0.3333, 0.3333, 0.0686], ["C", 0.5, 0.6667, 0.0686], ["C", 0.5, 0.1667, 0.0686], ["C", 0.6667, 0.5, 0.0686], ["C", 0.8333, 0.8333, 0.0686], ["C", 0.6667, 1.0, 0.0686], ["C", 0.8333, 0.3333, 0.0686], ["C", 0.0, 0.6667, 0.0686], ["C", 0.0, 0.1667, 0.0686], ["Si", 0.1667, 0.5, 0.11], ["Si", 0.3333, 0.8333, 0.11], ["Si", 0.1667, 1.0, 0.11], ["Si", 0.3333, 0.3333, 0.11], ["Si", 0.5, 0.6667, 0.11], ["Si", 0.5, 0.1667, 0.11], ["Si", 0.6667, 0.5, 0.11], ["Si", 0.8333, 0.8333, 0.11], ["Si", 0.6667, 1.0, 0.11], ["Si", 0.8333, 0.3333, 0.11], ["Si", 0.0, 0.6667, 0.11], ["Si", 0.0, 0.1667, 0.11], ["C", 0.1667, 0.6667, 0.1238], ["C", 0.3333, 0.0, 0.1238], ["C", 0.1667, 0.1667, 0.1238], ["C", 0.3333, 0.5, 0.1238], ["C", 0.5, 0.8333, 0.1238], ["C", 0.5, 0.3333, 0.1238], ["C", 0.6667, 0.6667, 0.1238], ["C", 0.8333, 0.0, 0.1238], ["C", 0.6667, 0.1667, 0.1238], ["C", 0.8333, 0.5, 0.1238], ["C", 0.0, 0.8333, 0.1238], ["C", 0.0, 0.3333, 0.1238], ["Si", 0.1667, 0.6667, 0.165], ["Si", 0.3333, 0.0, 0.165], ["Si", 0.1667, 0.1667, 0.165], ["Si", 0.3333, 0.5, 0.165], ["Si", 0.5, 0.8333, 0.165], ["Si", 0.5, 0.3333, 0.165], ["Si", 0.6667, 0.6667, 0.165], ["Si", 0.8333, 0.0, 0.165], ["Si", 0.6667, 0.1667, 0.165], ["Si", 0.8333, 0.5, 0.165], ["Si", 0.0, 0.8333, 0.165], ["Si", 0.0, 0.3333, 0.165], ["C", 1.0, 0.5, 0.1786], ["C", 0.1667, 0.8333, 0.1786], ["C", 0.0, 0.0, 0.1786], ["C", 0.1667, 0.3333, 0.1786], ["C", 0.3333, 0.6667, 0.1786], ["C", 0.3333, 0.1667, 0.1786], ["C", 0.5, 0.5, 0.1786], ["C", 0.6667, 0.8333, 0.1786], ["C", 0.5, 1.0, 0.1786], ["C", 0.6667, 0.3333, 0.1786], ["C", 0.8333, 0.6667, 0.1786], ["C", 0.8333, 0.1667, 0.1786], ["Si", 1.0, 0.5, 0.22], ["Si", 0.1667, 0.8333, 0.22], ["Si", 0.0, 0.0, 0.22], ["Si", 0.1667, 0.3333, 0.22], ["Si", 0.3333, 0.6667, 0.22], ["Si", 0.3333, 0.1667, 0.22], ["Si", 0.5, 0.5, 0.22], ["Si", 0.6667, 0.8333, 0.22], ["Si", 0.5, 1.0, 0.22], ["Si", 0.6667, 0.3333, 0.22], ["Si", 0.8333, 0.6667, 0.22], ["Si", 0.8333, 0.1667, 0.22], ["C", 0.1667, 0.6667, 0.2338], ["C", 0.3333, 0.0, 0.2338], ["C", 0.1667, 0.1667, 0.2338], ["C", 0.3333, 0.5, 0.2338], ["C", 0.5, 0.8333, 0.2338], ["C", 0.5, 0.3333, 0.2338], ["C", 0.6667, 0.6667, 0.2338], ["C", 0.8333, 0.0, 0.2338], ["C", 0.6667, 0.1667, 0.2338], ["C", 0.8333, 0.5, 0.2338], ["C", 0.0, 0.8333, 0.2338], ["C", 0.0, 0.3333, 0.2338], ["H", 0.1667, 0.6667, 0.2571], ["H", 0.3333, 0.0, 0.2571], ["H", 0.1667, 0.1667, 0.2571], ["H", 0.3333, 0.5, 0.2571], ["H", 0.5, 0.8333, 0.2571], ["H", 0.5, 0.3333, 0.2571], ["H", 0.6667, 0.6667, 0.2571], ["H", 0.8333, 0.0, 0.2571], ["H", 0.6667, 0.1667, 0.2571], ["H", 0.8333, 0.5, 0.2571], ["H", 0.0, 0.8333, 0.2571], ["H", 0.0, 0.3333, 0.2571], ["O", 0.1325, 0.8043, 0.6352], ["Si", 0.571, 0.727, 0.6657], ["O", 0.4808, 0.2532, 0.9087], ["O", 0.8758, 0.9306, 0.8607], ["O", 0.1234, 0.3688, 0.7339], ["O", 0.4574, 0.879, 0.7981], ["O", 0.8743, 0.4047, 0.8224], ["O", 0.6824, 0.3443, 0.6335], ["O", 0.153, 0.4949, 0.6822], ["O", 0.503, 0.0608, 0.8755], ["O", 0.5535, 0.8515, 0.6796], ["O", 0.6018, 0.672, 0.9185], ["O", 0.3132, 0.0182, 0.8125], ["Si", 0.3597, 0.1322, 0.9306], ["O", 0.0246, 0.1717, 0.7966], ["Si", 0.9013, 0.9829, 0.8943], ["O", 0.9403, 0.0183, 0.7458], ["O", 0.8253, 0.16, 0.6353], ["Si", 0.5105, 0.3693, 0.7133], ["O", 0.2907, 0.6409, 0.6319], ["O", 0.229, 0.8241, 0.8799], ["Zr", 0.1715, 0.4938, 0.9414], ["O", 0.7497, 0.7263, 0.823], ["O", 0.5254, 0.008, 0.6352], ["Si", 0.0388, 0.3603, 0.7035], ["Si", 0.301, 0.8655, 0.8027], ["Si", 0.4557, 0.0821, 0.7167], ["O", 0.1338, 0.3379, 0.8455], ["O", 0.8467, 0.6594, 0.6316], ["O", 0.5938, 0.7489, 0.8653], ["O", 0.6575, 0.7996, 0.7345], ["Si", 0.7255, 0.8387, 0.8427], ["Si", 0.3242, 0.1599, 0.7963], ["O", 0.1038, 0.6991, 0.7226], ["Si", 0.1688, 0.484, 0.7611], ["O", 0.5707, 0.1311, 0.7466], ["O", 0.4187, 0.2164, 0.7279], ["Zr", 0.8995, 0.5521, 0.7239], ["O", 0.6489, 0.1557, 0.8017], ["Si", 0.0742, 0.1855, 0.6574], ["O", 0.3747, 0.1825, 0.9643], ["Si", 0.3881, 0.9183, 0.8947], ["O", 0.8289, 0.1798, 0.9651], ["Si", 0.1135, 0.7316, 0.8544], ["O", 0.9044, 0.2933, 0.8718], ["O", 0.6811, 0.4308, 0.7047], ["O", 0.3278, 0.6612, 0.9632], ["Si", 0.5948, 0.7963, 0.8989], ["O", 0.4882, 0.2651, 0.7856], ["Si", 0.8939, 0.4804, 0.7914], ["O", 0.6761, 0.6797, 0.6844], ["Si", 0.0597, 0.3047, 0.8776], ["O", 0.546, 0.5042, 0.6317], ["O", 0.9457, 0.8839, 0.9148], ["Si", 0.261, 0.5206, 0.6562], ["O", 0.0124, 0.4998, 0.9626], ["O", 0.021, 0.153, 0.8934], ["O", 0.6987, 0.9529, 0.8251], ["O", 0.287, 0.6425, 0.7492], ["Si", 0.5972, 0.2191, 0.8918], ["O", 0.9089, 0.6362, 0.7953], ["O", 0.2111, 0.7365, 0.8266], ["O", 0.008, 0.05, 0.6348], ["Si", 0.331, 0.1642, 0.6695], ["Si", 0.1654, 0.3021, 0.8131], ["O", 0.1767, 0.3491, 0.6368], ["Si", 0.2521, 0.773, 0.7412], ["O", 0.9136, 0.6094, 0.678], ["O", 0.2051, 0.1114, 0.7699], ["O", 0.9018, 0.375, 0.7105], ["O", 0.1941, 0.0826, 0.9238], ["O", 0.9962, 0.5709, 0.8668], ["Si", 0.0331, 0.0516, 0.7754], ["O", 0.2151, 0.8223, 0.7722], ["O", 0.5142, 0.5209, 0.9658], ["Zr", 0.6773, 0.0638, 0.6712], ["O", 0.7031, 0.352, 0.8701], ["Si", 0.6295, 0.9954, 0.7983], ["O", 0.987, 0.2239, 0.6807], ["O", 0.3292, 0.0391, 0.6879], ["O", 0.6916, 0.1965, 0.9172], ["O", 0.9946, 0.0075, 0.9654], ["Zr", 0.6788, 0.4849, 0.6609], ["Si", 0.6864, 0.1797, 0.952], ["O", 0.769, 0.0535, 0.7102], ["O", 0.3379, 0.1616, 0.6341], ["O", 0.4594, 0.3345, 0.6781], ["Si", 0.9909, 0.6577, 0.6469], ["O", 0.0153, 0.7968, 0.8425], ["Si", 0.6665, 0.6663, 0.722], ["O", 0.3814, 0.9082, 0.7254], ["O", 0.4184, 0.573, 0.6686], ["O", 0.287, 0.2555, 0.8183], ["O", 0.1883, 0.1734, 0.6775], ["O", 0.7578, 0.3924, 0.7687], ["Si", 0.0639, 0.9482, 0.9414], ["O", 0.5146, 0.5108, 0.7273], ["O", 0.1724, 0.3423, 0.9647], ["O", 0.023, 0.4948, 0.7701], ["Si", 0.9133, 0.7666, 0.814], ["O", 0.2215, 0.4384, 0.7903], ["O", 0.4521, 0.8122, 0.9028], ["Si", 0.6475, 0.6696, 0.952], ["O", 0.8086, 0.6715, 0.7342], ["O", 0.9755, 0.9055, 0.7938], ["Si", 0.8675, 0.4086, 0.8578], ["O", 0.548, 0.0311, 0.9651], ["O", 0.3684, 0.9862, 0.9246], ["Si", 0.7705, 0.9728, 0.7389], ["O", 0.6608, 0.8166, 0.9661], ["O", 0.9975, 0.5205, 0.6325], ["O", 0.7162, 0.0016, 0.7696], ["O", 0.1566, 0.4358, 0.8998], ["O", 0.6504, 0.7953, 0.6341], ["O", 0.5871, 0.1518, 0.692], ["O", 0.677, 0.3176, 0.9653], ["Si", 0.612, 0.2308, 0.7745], ["O", 0.7419, 0.9495, 0.9056], ["O", 0.7966, 0.6703, 0.9632], ["O", 0.1262, 0.8575, 0.9609]]}, "structure_after_r2scan": {"lattice_angstrom": [[9.228, 5.328, 0.0], [-9.228, 5.328, 0.0], [0.0, 0.0, 45.784]], "sites_fractional": [["Si", 0.998, 0.4999, 0.597], ["Si", 0.1634, 0.8303, 0.5991], ["Si", 0.9982, 0.006, 0.5991], ["Si", 0.1694, 0.3351, 0.5976], ["Si", 0.3273, 0.6632, 0.5973], ["Si", 0.3353, 0.1632, 0.5987], ["Si", 0.5078, 0.4972, 0.5976], ["Si", 0.6611, 0.824, 0.5993], ["Si", 0.5037, 0.9989, 0.601], ["Si", 0.6677, 0.3299, 0.5978], ["Si", 0.8328, 0.6654, 0.5955], ["Si", 0.8273, 0.1619, 0.6006], ["C", 0.1642, 0.6664, 0.5837], ["C", 0.3327, 0.9954, 0.5863], ["C", 0.1685, 0.1679, 0.5854], ["C", 0.3367, 0.4991, 0.5854], ["C", 0.4973, 0.8291, 0.5858], ["C", 0.4995, 0.3282, 0.5843], ["C", 0.6677, 0.6655, 0.5834], ["C", 0.8282, 0.9956, 0.5859], ["C", 0.6665, 0.1646, 0.5847], ["C", 0.8323, 0.4981, 0.5832], ["C", 0.0003, 0.8378, 0.5855], ["C", 0.9995, 0.3312, 0.5862], ["Si", 0.1664, 0.6673, 0.5431], ["Si", 0.3335, 0.9987, 0.5444], ["Si", 0.1671, 0.167, 0.5437], ["Si", 0.3341, 0.4996, 0.5436], ["Si", 0.4997, 0.833, 0.5441], ["Si", 0.4999, 0.332, 0.5435], ["Si", 0.6669, 0.6668, 0.5429], ["Si", 0.8316, 0.9987, 0.5442], ["Si", 0.6665, 0.166, 0.5439], ["Si", 0.8328, 0.4991, 0.5428], ["Si", 0.0003, 0.8349, 0.5437], ["Si", 0.9993, 0.3326, 0.544], ["C", 0.1667, 0.5, 0.5299], ["C", 0.3333, 0.8333, 0.5299], ["C", 0.1667, 1.0, 0.5299], ["C", 0.3333, 0.3333, 0.5299], ["C", 0.5, 0.6667, 0.5299], ["C", 0.5, 0.1667, 0.5299], ["C", 0.6667, 0.5, 0.5299], ["C", 0.8333, 0.8333, 0.5299], ["C", 0.6667, 1.0, 0.5299], ["C", 0.8333, 0.3333, 0.5299], ["C", 0.0, 0.6667, 0.5299], ["C", 0.0, 0.1667, 0.5299], ["Si", 0.1667, 0.5, 0.4886], ["Si", 0.3333, 0.8333, 0.4886], ["Si", 0.1667, 1.0, 0.4886], ["Si", 0.3333, 0.3333, 0.4886], ["Si", 0.5, 0.6667, 0.4886], ["Si", 0.5, 0.1667, 0.4886], ["Si", 0.6667, 0.5, 0.4886], ["Si", 0.8333, 0.8333, 0.4886], ["Si", 0.6667, 1.0, 0.4886], ["Si", 0.8333, 0.3333, 0.4886], ["Si", 0.0, 0.6667, 0.4886], ["Si", 0.0, 0.1667, 0.4886], ["C", 0.1667, 0.6667, 0.4748], ["C", 0.3333, 0.0, 0.4748], ["C", 0.1667, 0.1667, 0.4748], ["C", 0.3333, 0.5, 0.4748], ["C", 0.5, 0.8333, 0.4748], ["C", 0.5, 0.3333, 0.4748], ["C", 0.6667, 0.6667, 0.4748], ["C", 0.8333, 0.0, 0.4748], ["C", 0.6667, 0.1667, 0.4748], ["C", 0.8333, 0.5, 0.4748], ["C", 0.0, 0.8333, 0.4748], ["C", 0.0, 0.3333, 0.4748], ["Si", 0.1667, 0.6667, 0.4336], ["Si", 0.3333, 0.0, 0.4336], ["Si", 0.1667, 0.1667, 0.4336], ["Si", 0.3333, 0.5, 0.4336], ["Si", 0.5, 0.8333, 0.4336], ["Si", 0.5, 0.3333, 0.4336], ["Si", 0.6667, 0.6667, 0.4336], ["Si", 0.8333, 0.0, 0.4336], ["Si", 0.6667, 0.1667, 0.4336], ["Si", 0.8333, 0.5, 0.4336], ["Si", 0.0, 0.8333, 0.4336], ["Si", 0.0, 0.3333, 0.4336], ["C", 1.0, 0.5, 0.4199], ["C", 0.1667, 0.8333, 0.4199], ["C", 0.0, 0.0, 0.4199], ["C", 0.1667, 0.3333, 0.4199], ["C", 0.3333, 0.6667, 0.4199], ["C", 0.3333, 0.1667, 0.4199], ["C", 0.5, 0.5, 0.4199], ["C", 0.6667, 0.8333, 0.4199], ["C", 0.5, 1.0, 0.4199], ["C", 0.6667, 0.3333, 0.4199], ["C", 0.8333, 0.6667, 0.4199], ["C", 0.8333, 0.1667, 0.4199], ["Si", 1.0, 0.5, 0.3786], ["Si", 0.1667, 0.8333, 0.3786], ["Si", 0.0, 0.0, 0.3786], ["Si", 0.1667, 0.3333, 0.3786], ["Si", 0.3333, 0.6667, 0.3786], ["Si", 0.3333, 0.1667, 0.3786], ["Si", 0.5, 0.5, 0.3786], ["Si", 0.6667, 0.8333, 0.3786], ["Si", 0.5, 1.0, 0.3786], ["Si", 0.6667, 0.3333, 0.3786], ["Si", 0.8333, 0.6667, 0.3786], ["Si", 0.8333, 0.1667, 0.3786], ["C", 0.1667, 0.6667, 0.3648], ["C", 0.3333, 0.0, 0.3648], ["C", 0.1667, 0.1667, 0.3648], ["C", 0.3333, 0.5, 0.3648], ["C", 0.5, 0.8333, 0.3648], ["C", 0.5, 0.3333, 0.3648], ["C", 0.6667, 0.6667, 0.3648], ["C", 0.8333, 0.0, 0.3648], ["C", 0.6667, 0.1667, 0.3648], ["C", 0.8333, 0.5, 0.3648], ["C", 0.0, 0.8333, 0.3648], ["C", 0.0, 0.3333, 0.3648], ["H", 0.1667, 0.6667, 0.3414], ["H", 0.3333, 0.0, 0.3414], ["H", 0.1667, 0.1667, 0.3414], ["H", 0.3333, 0.5, 0.3414], ["H", 0.5, 0.8333, 0.3414], ["H", 0.5, 0.3333, 0.3414], ["H", 0.6667, 0.6667, 0.3414], ["H", 0.8333, 0.0, 0.3414], ["H", 0.6667, 0.1667, 0.3414], ["H", 0.8333, 0.5, 0.3414], ["H", 0.0, 0.8333, 0.3414], ["H", 0.0, 0.3333, 0.3414], ["Si", 0.0009, 0.5014, 0.9988], ["Si", 0.1579, 0.8377, 0.9973], ["Si", 0.9983, 0.0026, 0.001], ["Si", 0.168, 0.3345, 0.0006], ["Si", 0.333, 0.6689, 0.9992], ["Si", 0.3402, 0.1698, 0.9994], ["Si", 0.4995, 0.5022, 0.0016], ["Si", 0.6655, 0.8337, 0.0015], ["Si", 0.5061, 0.0041, 0.0005], ["Si", 0.6686, 0.3338, 0.0008], ["Si", 0.8264, 0.6674, 0.9996], ["Si", 0.8349, 0.1701, 0.0013], ["C", 0.1655, 0.6722, 0.0117], ["C", 0.3325, 0.9989, 0.0119], ["C", 0.1701, 0.1679, 0.013], ["C", 0.3328, 0.5021, 0.0141], ["C", 0.499, 0.8346, 0.0135], ["C", 0.502, 0.3359, 0.0137], ["C", 0.6651, 0.6677, 0.0155], ["C", 0.8326, 0.0023, 0.014], ["C", 0.6685, 0.1693, 0.0157], ["C", 0.8346, 0.5035, 0.0124], ["C", 0.9949, 0.8334, 0.0135], ["C", 0.0016, 0.3358, 0.0139], ["Si", 0.1663, 0.6682, 0.054], ["Si", 0.3326, 0.999, 0.0542], ["Si", 0.1678, 0.167, 0.0547], ["Si", 0.3332, 0.5005, 0.055], ["Si", 0.4993, 0.8332, 0.0549], ["Si", 0.5003, 0.3335, 0.055], ["Si", 0.6666, 0.6668, 0.0557], ["Si", 0.833, 0.0003, 0.0552], ["Si", 0.667, 0.1671, 0.0557], ["Si", 0.8339, 0.5008, 0.0544], ["Si", 0.9988, 0.8326, 0.0547], ["Si", 0.0002, 0.334, 0.055], ["C", 0.1667, 0.5, 0.0686], ["C", 0.3333, 0.8333, 0.0686], ["C", 0.1667, 1.0, 0.0686], ["C", 0.3333, 0.3333, 0.0686], ["C", 0.5, 0.6667, 0.0686], ["C", 0.5, 0.1667, 0.0686], ["C", 0.6667, 0.5, 0.0686], ["C", 0.8333, 0.8333, 0.0686], ["C", 0.6667, 1.0, 0.0686], ["C", 0.8333, 0.3333, 0.0686], ["C", 0.0, 0.6667, 0.0686], ["C", 0.0, 0.1667, 0.0686], ["Si", 0.1667, 0.5, 0.11], ["Si", 0.3333, 0.8333, 0.11], ["Si", 0.1667, 1.0, 0.11], ["Si", 0.3333, 0.3333, 0.11], ["Si", 0.5, 0.6667, 0.11], ["Si", 0.5, 0.1667, 0.11], ["Si", 0.6667, 0.5, 0.11], ["Si", 0.8333, 0.8333, 0.11], ["Si", 0.6667, 1.0, 0.11], ["Si", 0.8333, 0.3333, 0.11], ["Si", 0.0, 0.6667, 0.11], ["Si", 0.0, 0.1667, 0.11], ["C", 0.1667, 0.6667, 0.1238], ["C", 0.3333, 0.0, 0.1238], ["C", 0.1667, 0.1667, 0.1238], ["C", 0.3333, 0.5, 0.1238], ["C", 0.5, 0.8333, 0.1238], ["C", 0.5, 0.3333, 0.1238], ["C", 0.6667, 0.6667, 0.1238], ["C", 0.8333, 0.0, 0.1238], ["C", 0.6667, 0.1667, 0.1238], ["C", 0.8333, 0.5, 0.1238], ["C", 0.0, 0.8333, 0.1238], ["C", 0.0, 0.3333, 0.1238], ["Si", 0.1667, 0.6667, 0.165], ["Si", 0.3333, 0.0, 0.165], ["Si", 0.1667, 0.1667, 0.165], ["Si", 0.3333, 0.5, 0.165], ["Si", 0.5, 0.8333, 0.165], ["Si", 0.5, 0.3333, 0.165], ["Si", 0.6667, 0.6667, 0.165], ["Si", 0.8333, 0.0, 0.165], ["Si", 0.6667, 0.1667, 0.165], ["Si", 0.8333, 0.5, 0.165], ["Si", 0.0, 0.8333, 0.165], ["Si", 0.0, 0.3333, 0.165], ["C", 1.0, 0.5, 0.1786], ["C", 0.1667, 0.8333, 0.1786], ["C", 0.0, 0.0, 0.1786], ["C", 0.1667, 0.3333, 0.1786], ["C", 0.3333, 0.6667, 0.1786], ["C", 0.3333, 0.1667, 0.1786], ["C", 0.5, 0.5, 0.1786], ["C", 0.6667, 0.8333, 0.1786], ["C", 0.5, 1.0, 0.1786], ["C", 0.6667, 0.3333, 0.1786], ["C", 0.8333, 0.6667, 0.1786], ["C", 0.8333, 0.1667, 0.1786], ["Si", 1.0, 0.5, 0.22], ["Si", 0.1667, 0.8333, 0.22], ["Si", 0.0, 0.0, 0.22], ["Si", 0.1667, 0.3333, 0.22], ["Si", 0.3333, 0.6667, 0.22], ["Si", 0.3333, 0.1667, 0.22], ["Si", 0.5, 0.5, 0.22], ["Si", 0.6667, 0.8333, 0.22], ["Si", 0.5, 1.0, 0.22], ["Si", 0.6667, 0.3333, 0.22], ["Si", 0.8333, 0.6667, 0.22], ["Si", 0.8333, 0.1667, 0.22], ["C", 0.1667, 0.6667, 0.2338], ["C", 0.3333, 0.0, 0.2338], ["C", 0.1667, 0.1667, 0.2338], ["C", 0.3333, 0.5, 0.2338], ["C", 0.5, 0.8333, 0.2338], ["C", 0.5, 0.3333, 0.2338], ["C", 0.6667, 0.6667, 0.2338], ["C", 0.8333, 0.0, 0.2338], ["C", 0.6667, 0.1667, 0.2338], ["C", 0.8333, 0.5, 0.2338], ["C", 0.0, 0.8333, 0.2338], ["C", 0.0, 0.3333, 0.2338], ["H", 0.1667, 0.6667, 0.2571], ["H", 0.3333, 0.0, 0.2571], ["H", 0.1667, 0.1667, 0.2571], ["H", 0.3333, 0.5, 0.2571], ["H", 0.5, 0.8333, 0.2571], ["H", 0.5, 0.3333, 0.2571], ["H", 0.6667, 0.6667, 0.2571], ["H", 0.8333, 0.0, 0.2571], ["H", 0.6667, 0.1667, 0.2571], ["H", 0.8333, 0.5, 0.2571], ["H", 0.0, 0.8333, 0.2571], ["H", 0.0, 0.3333, 0.2571], ["O", 0.1303, 0.8028, 0.6352], ["Si", 0.5668, 0.7202, 0.666], ["O", 0.4779, 0.2439, 0.9088], ["O", 0.8743, 0.9138, 0.8614], ["O", 0.1223, 0.3578, 0.734], ["O", 0.4616, 0.8646, 0.7993], ["O", 0.8721, 0.3903, 0.8231], ["O", 0.6798, 0.3411, 0.6335], ["O", 0.1505, 0.4886, 0.6825], ["O", 0.5, 0.0497, 0.8761], ["O", 0.5446, 0.8415, 0.6802], ["O", 0.6046, 0.6676, 0.9183], ["O", 0.3175, 0.0048, 0.814], ["Si", 0.3565, 0.1245, 0.9308], ["O", 0.0243, 0.156, 0.7968], ["Si", 0.8996, 0.9729, 0.8944], ["O", 0.9403, 0.0061, 0.7457], ["O", 0.8247, 0.1559, 0.6357], ["Si", 0.5087, 0.3591, 0.7132], ["O", 0.2899, 0.6355, 0.6323], ["O", 0.2243, 0.8117, 0.8813], ["Zr", 0.1705, 0.4921, 0.9413], ["O", 0.7491, 0.7076, 0.8245], ["O", 0.5229, 0.0036, 0.6354], ["Si", 0.0379, 0.3529, 0.7038], ["Si", 0.306, 0.8524, 0.8043], ["Si", 0.4524, 0.0707, 0.7172], ["O", 0.1306, 0.3258, 0.8453], ["O", 0.8443, 0.6563, 0.6319], ["O", 0.5902, 0.7424, 0.8649], ["O", 0.6541, 0.7887, 0.7356], ["Si", 0.7258, 0.8246, 0.8428], ["Si", 0.3227, 0.143, 0.7974], ["O", 0.0994, 0.6864, 0.7251], ["Si", 0.1689, 0.4703, 0.7618], ["O", 0.5616, 0.1139, 0.7479], ["O", 0.4188, 0.2076, 0.7284], ["Zr", 0.8959, 0.5447, 0.7231], ["O", 0.6474, 0.1416, 0.8025], ["Si", 0.0725, 0.1785, 0.6574], ["O", 0.3707, 0.1776, 0.9642], ["Si", 0.385, 0.9086, 0.8955], ["O", 0.8269, 0.1763, 0.9654], ["Si", 0.114, 0.7204, 0.855], ["O", 0.9043, 0.2841, 0.8728], ["O", 0.6786, 0.4226, 0.7039], ["O", 0.3261, 0.6572, 0.9634], ["Si", 0.5934, 0.7895, 0.8987], ["O", 0.4862, 0.2514, 0.7868], ["Si", 0.8923, 0.4642, 0.7919], ["O", 0.6723, 0.6731, 0.6848], ["Si", 0.0599, 0.2948, 0.8778], ["O", 0.5421, 0.5018, 0.632], ["O", 0.9423, 0.875, 0.9156], ["Si", 0.2588, 0.5151, 0.6565], ["O", 0.0129, 0.4974, 0.963], ["O", 0.0205, 0.1421, 0.893], ["O", 0.7079, 0.9414, 0.824], ["O", 0.286, 0.63, 0.75], ["Si", 0.5941, 0.2092, 0.892], ["O", 0.9085, 0.6208, 0.7955], ["O", 0.218, 0.7249, 0.8285], ["O", 0.0066, 0.0443, 0.6347], ["Si", 0.3285, 0.1563, 0.6693], ["Si", 0.1643, 0.2866, 0.8134], ["O", 0.1759, 0.3439, 0.637], ["Si", 0.2507, 0.7607, 0.7426], ["O", 0.9141, 0.6074, 0.6783], ["O", 0.2031, 0.0906, 0.7711], ["O", 0.9007, 0.3666, 0.7112], ["O", 0.1913, 0.0737, 0.9235], ["O", 0.9928, 0.5609, 0.8672], ["Si", 0.0313, 0.0356, 0.7755], ["O", 0.218, 0.809, 0.7741], ["O", 0.5137, 0.5192, 0.9659], ["Zr", 0.6731, 0.053, 0.6711], ["O", 0.7011, 0.3409, 0.8704], ["Si", 0.633, 0.9837, 0.7983], ["O", 0.9885, 0.2181, 0.6811], ["O", 0.3304, 0.033, 0.6877], ["O", 0.6889, 0.1886, 0.9175], ["O", 0.9953, 0.0042, 0.9655], ["Zr", 0.6753, 0.4808, 0.6603], ["Si", 0.6846, 0.1758, 0.9523], ["O", 0.77, 0.0384, 0.7091], ["O", 0.3353, 0.1572, 0.634], ["O", 0.4559, 0.3264, 0.6781], ["Si", 0.9898, 0.656, 0.647], ["O", 0.0209, 0.7883, 0.8416], ["Si", 0.6615, 0.6559, 0.7223], ["O", 0.3729, 0.8961, 0.7255], ["O", 0.4148, 0.5651, 0.6694], ["O", 0.282, 0.2357, 0.8196], ["O", 0.1846, 0.1627, 0.6775], ["O", 0.7559, 0.3764, 0.7694], ["Si", 0.062, 0.9416, 0.9418], ["O", 0.5113, 0.4995, 0.7275], ["O", 0.1705, 0.3417, 0.9648], ["O", 0.0241, 0.4772, 0.7721], ["Si", 0.9117, 0.7509, 0.814], ["O", 0.2249, 0.4215, 0.7901], ["O", 0.4495, 0.8027, 0.9036], ["Si", 0.648, 0.6665, 0.9521], ["O", 0.8023, 0.6587, 0.7348], ["O", 0.9648, 0.8869, 0.7933], ["Si", 0.8658, 0.3972, 0.8584], ["O", 0.5458, 0.0285, 0.9655], ["O", 0.3655, 0.978, 0.9252], ["Si", 0.7711, 0.9623, 0.7386], ["O", 0.6601, 0.8131, 0.966], ["O", 0.9958, 0.519, 0.6327], ["O", 0.7181, 0.9971, 0.7688], ["O", 0.1574, 0.4254, 0.9], ["O", 0.6496, 0.7936, 0.6348], ["O", 0.5882, 0.141, 0.6935], ["O", 0.6763, 0.3147, 0.9654], ["Si", 0.6091, 0.2164, 0.7755], ["O", 0.7404, 0.9435, 0.905], ["O", 0.7962, 0.667, 0.9635], ["O", 0.1251, 0.8526, 0.9614]]}, "definitions": "The barrier for holes is the channel's valence edge less the insulator's, and that for electrons is the insulator's conduction edge less the channel's. By our own rule, the glass's valence edge passes over one filled level for every 20 anions, which in oxides usually puts it 0.2 to 0.7 eV under the highest, and with nitrogen can put it further. Its conduction edge passes over up to as many empty levels that are spread over fewer than ten atoms.", "run_times": ["r²SCAN and HSE06 on the channel's crystal (8 atoms): 8 s on 16 vCPUs (Intel Xeon).", "melt, quench and vibrations of the glass with PET-MAD, 6 runs (114 atoms): 2,374 to 2,482 s each on 4 vCPUs (AMD EPYC).", "r²SCAN relaxation of the glass in the DFT code, 6 runs (114 atoms): 124 to 277 s each on 16 vCPUs (AMD EPYC, Intel Xeon).", "levels of the glass in the DFT code, once with HSE06 and twice with dielectric-dependent PBE0, 6 runs (114 atoms): 188 to 464 s each on 16 vCPUs (AMD EPYC, Intel Xeon).", "melt and quench of the insulator on the channel with PET-MAD, 10 runs (288 atoms): 868 to 1,802 s each on 16 vCPUs (AMD EPYC, Intel Xeon).", "r²SCAN relaxation of the stack in the DFT code, 10 runs (384 atoms): 182 to 245 s each on 16 vCPUs (AMD EPYC)."]}